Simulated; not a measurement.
{"formula": "MgRh6Ge4", "space_group": "P-6m2", "property": "electric field gradients and quadrupole couplings", "method": {"name": "r²SCAN", "program": "dft", "known_error": "In our tests on 74 crystals, 83 quadrupole couplings of various elements lay typically 10% from the measured ones, and within 25% four times in five, though small ones can be far off."}, "notes": ["The gradients are for atoms at rest. Vzz is the tensor's principal value of largest size. A coupling is the size of eQVzz/h, for the isotope's tabulated quadrupole moment Q (Stone, IAEA, INDC(NDS)-0833, 2021). A site's number counts its element's sites in the structure's order."], "caution": "Some of these results are doubtful; see the notes after them.", "values": {"sites": {"Mg": {"Vzz_1e21_V_per_m2": -0.47, "asymmetry": 0.0, "Vzz_axis": "along c", "isotope": "25Mg", "quadrupole_coupling_size_MHz": 2.27, "highest_NQR_line_MHz": 0.681}, "Rh1": {"Vzz_1e21_V_per_m2": 5.15, "asymmetry": 0.42}, "Rh2": {"Vzz_1e21_V_per_m2": 6.22, "asymmetry": 0.97}, "Ge1": {"Vzz_1e21_V_per_m2": 3.04, "asymmetry": 0.0, "isotope": "73Ge", "quadrupole_coupling_size_MHz": 14.4, "highest_NQR_line_MHz": 2.4}, "Ge2": {"Vzz_1e21_V_per_m2": 8.89, "asymmetry": 0.66, "isotope": "73Ge", "quadrupole_coupling_size_MHz": 42.1, "highest_NQR_line_MHz": 6.77}}}, "structure": {"cell": {"a": 7.201, "c": 3.686}, "sites": [["Mg", "1a", 0, 0, 0], ["Rh", "3j", 0.5339, 0.4661, 0], ["Rh", "3k", 0.1936, 0.8064, 0.5], ["Ge", "1c", "1/3", "2/3", 0], ["Ge", "3k", 0.8046, 0.1954, 0.5]], "relaxed_in": "r²SCAN", "starting_structure": "a calculated one, made by putting other elements into a structure from the Materials Project or the Crystallography Open Database and relaxing it with the learned potential PET-OMat"}, "ground_state": {"method": "r²SCAN", "program": "dft", "energy_above_hull_meV_per_atom": 2, "magnetic_order": "none"}, "notes_on_the_results": {"notes": ["At Rh1, Rh2, Ge1 and Ge2, a coarser mesh of k-points may change the gradient by up to a quarter, or by 0.04 × 10²¹ V/m² where it is small.", "Where the asymmetry is near 1, Vzz's sign and axis say little."]}, "run_times": {"this_property": ["r²SCAN single point with electric field gradients, 2 runs (11 atoms): 29 s (1,377 k-points) and 32 s (686 k-points) on 4 vCPUs (AMD EPYC)."]}}